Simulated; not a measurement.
{"formula": "Ge2VO6", "space_group": "P2_1/c", "property": "magnetic ground state among collinear orders", "method": {"name": "r²SCAN+U (U = 1 eV on V)", "program": "dft", "known_error": "On oxides and halides with a U in our tests, it told rightly whether a magnet has a net moment or is an antiferromagnet in 158 of 184, missed measured ordered moments by 0.3 μB on average, and gave an order to 10 of 11 that really have none. Its competing phases and elements may have used one too. Put on one zero, their energies agreed within 0.13 meV per atom in nine of ten, but about one magnetic run in fifty ended in another state."}, "notes": ["The moments are spins alone, and a site's is that within a sphere whose radius is about 0.4 of its atom's shortest bond.", "A label such as O1 counts that element's sites, in the structure's order.", "A U can give moments to a compound with one d electron that really has none, as it does the metal SrVO₃, and VO₂, whose ions really pair."], "caution": "Some of these results are doubtful; see the notes after them.", "values": {"magnetic_order": "ferromagnetic", "kind_of_order_is_decided_in_this_method": false, "net_moment_μB_per_formula_unit": 1.0, "magnetisation_T": 0.1, "site_moments_μB": {"V": 0.77, "O1": -0.04}, "list_of_orders": [{"order": "spins opposed in none of the V–V pairs at 3.26 Å, half at 5.45 Å and none at 6.58 Å", "energy_meV_per_magnetic_atom": -0.2}, {"order": "parallel spins", "energy_meV_per_magnetic_atom": 0}, {"order": "spins opposed in none of the V–V pairs at 3.26 Å, all at 5.45 Å and all at 6.58 Å", "energy_meV_per_magnetic_atom": 0.2}, {"order": "spins opposed in none of the V–V pairs at 3.26 Å, half at 5.45 Å and all at 6.58 Å", "energy_meV_per_magnetic_atom": 0.4}, {"order": "spins opposed in all of the V–V pairs at 3.26 Å, all at 5.45 Å and none at 6.58 Å", "energy_meV_per_magnetic_atom": 3.5}]}, "structure": {"cell": {"a": 9.551, "b": 8.734, "c": 5.505, "beta": 103.31}, "sites": [["Ge", "4e", 0.0431, 0.164, 0.286], ["Ge", "4e", 0.4528, 0.1594, 0.6833], ["V", "4e", 0.2496, 0.6504, 0.9988], ["O", "4e", 0.1122, 0.5212, 0.8649], ["O", "4e", 0.1114, 0.2113, 0.0305], ["O", "4e", 0.1452, 0.6737, 0.2857], ["O", "4e", 0.3562, 0.68, 0.7452], ["O", "4e", 0.3788, 0.2445, 0.3986], ["O", "4e", 0.3956, 0.529, 0.181]], "relaxed_in": "r²SCAN+U (U = 1 eV on V)", "starting_structure": "a calculated one from the Alexandria database"}, "ground_state": {"method": "r²SCAN+U", "program": "dft", "energy_above_hull_meV_per_atom": 95}, "notes_on_the_results": {"notes": ["By their coarse meshes of k-points, the list's energies can be several meV off.", "The crystal lies 95 meV per atom above another structure of this formula, one from our own calculations in space group P4_2/mnm.", "The magnetic order is undecided, since the lowest states are too close to rank with confidence. One of them has opposed spins and no net moment, and the values are for another.", "No state is clearly lower than this one, of those found from 16 collinear starts. The list's distances and energies, per V, are from rougher runs with fewer k-points, on the structure relaxed from parallel spins. With the full k-points, and relaxed only where that promised a gain, the best other state lies 0.2 meV per V lower. That is so slight that parallel spins are shown by convention. The gap depends on the order: in r²SCAN+U and on the same k-points, another state, with opposed spins and no net moment, has a gap that is 0.11 eV wider. In the rougher runs, an opposed order at +2.5 meV per V has a gap in r²SCAN+U that is 0.25 eV wider than parallel spins'. The list leaves out further states, from +1.6 up.", "The electrons with a U may settle in several states, and this is the lowest that a search found in this cell."]}}